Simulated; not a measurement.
{"formula": "AgSBr3", "space_group": "P-1", "property": "electric field gradients and quadrupole couplings", "method": {"name": "r²SCAN+rVV10", "program": "dft", "known_error": "In our tests on 74 crystals, none a known magnet or with a U, 83 quadrupole couplings lay typically 10% from the measured ones, but small ones can be far off, and in four salts with nearly degenerate d orbitals Fe's Mössbauer splittings were mostly 1.6 to 3 times too large."}, "notes": ["The gradients are for atoms at rest. Vzz is the tensor's principal value of largest size. A coupling is the size of eQVzz/h, for the isotope's tabulated quadrupole moment Q (Stone, IAEA, INDC(NDS)-0833, 2021). A site's number counts its element's sites in the structure's order.", "The gradients are those of the magnetic state, whose order, uneven filling of the orbitals or slight distortion can give a site a gradient or an asymmetry that the structure's symmetry forbids. Where it makes a site's atoms differ, the largest is given. An NQR line leaves out the hyperfine field of that order, which would split it.", "The remaining notes are on the crystal's structure and ground state.", "Without a U, r²SCAN+rVV10 can turn an insulating oxide or halide with moments into a metal.", "r²SCAN+rVV10 can give a metal moments that are too large, or that the real one lacks, and can choose the wrong order."], "caution": "Some of these results are doubtful; see the notes after them.", "values": {"sites": {"Ag": {"Vzz_1e21_V_per_m2": 4.78, "asymmetry": 0.26}, "S": {"Vzz_1e21_V_per_m2": -17.8, "asymmetry": 0.75, "isotope": "33S", "quadrupole_coupling_size_MHz": 29.9, "highest_NQR_line_MHz": 16.3}, "Br1": {"Vzz_1e21_V_per_m2": -26.5, "asymmetry": 0.71, "Vzz_axis": "at 89° to its shortest bond (to Ag)", "isotope": "79Br", "quadrupole_coupling_size_MHz": 198, "highest_NQR_line_MHz": 107}, "Br2": {"Vzz_1e21_V_per_m2": 95.5, "asymmetry": 0.02, "Vzz_axis": "towards a neighbouring S", "isotope": "79Br", "quadrupole_coupling_size_MHz": 713, "highest_NQR_line_MHz": 356}, "Br3": {"Vzz_1e21_V_per_m2": -21.3, "asymmetry": 0.62, "Vzz_axis": "at 88° to its shortest bond (to Ag)", "isotope": "79Br", "quadrupole_coupling_size_MHz": 159, "highest_NQR_line_MHz": 84.4}}}, "structure": {"cell": {"a": 3.998, "b": 5.438, "c": 12.707, "alpha": 93.06, "beta": 92.5, "gamma": 93.59}, "sites": [["Ag", "2i", 0.2017, 0.2413, 0.4105], ["S", "2i", 0.1142, 0.4419, 0.0652], ["Br", "2i", 0.1852, 0.7439, 0.4267], ["Br", "2i", 0.3153, 0.8063, 0.1415], ["Br", "2i", 0.3904, 0.7618, 0.7425]], "relaxed_in": "r²SCAN+rVV10", "starting_structure": "a calculated one from the Alexandria database"}, "ground_state": {"method": "r²SCAN+rVV10", "program": "dft", "energy_above_hull_meV_per_atom": 48, "magnetic_order": "ferromagnetic", "kind_of_order_is_decided_in_this_method": false}, "notes_on_the_results": {"notes": ["By Löwdin's projections, Br1's p orbital along the axis of Vzz holds 1.95 electrons, and the two across it 1.74 each on average; Br2's p orbital along the axis of Vzz holds 1.10 electrons, and the two across it 1.93 each on average; Br3's p orbital along the axis of Vzz holds 1.92 electrons, and the two across it 1.74 each on average. These counts move charge from anions to cations, so they compare only between sites with like neighbours, and to about 0.03 electron. In our tests such counts followed large changes of a gradient, but not always those of about 10%.", "At Ag and S, a coarser mesh of k-points may change the gradient by up to a quarter, or by 0.04 × 10²¹ V/m² where it is small.", "The remaining notes are on the crystal's structure and ground state.", "The magnetic order is undecided, since the lowest states are too close to rank with confidence."]}, "run_times": {"this_property": ["r²SCAN+rVV10 single point with electric field gradients, 2 runs (10 atoms, spin-polarised): 79 s (728 k-points) and 3.0 min (1,560 k-points) on 16 vCPUs (Intel Xeon).", "r²SCAN+rVV10 single point (10 atoms, 352 k-points, spin-polarised): 57 s on 16 vCPUs (Intel Xeon).", "Together these used 85 vCPU-minutes."]}}